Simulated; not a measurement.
{"material": "amorphous Hf₉₃Zr₇ oxide", "family": "amorphous high-κ oxides", "design": {"base": "Hf", "second": "Zr", "second_percent": 7, "third": null, "third_percent": 0, "fourth": null, "fourth_percent": 0, "nitrogen": 0}, "nominal_atomic_percent": {"Hf": 31.0, "O": 66.67, "Zr": 2.33}, "method": "One cell of this glass, which learned potentials quenched from the melt and DFT then relaxed. One cell's values scatter about the glass's. Springs kept the hot anions from pairing. So fast a quench leaves more disorder than a real glass has, and the composition may really crystallise or unmix. VASP then calculated the cells in r²SCAN+rVV10 at one k-point, without spin. A learned potential proposes how the ions follow a strain or a field, and directions in which it slides are pinned. That can leave one cell's modulus a fifth too high. The moduli are Voigt's averages, an upper bound. Neighbours are counted within 1.32 times the cation's usual distance to its three nearest anions, and their means are over the cations. The mean bond length averages each kind of bond's median. The formation energy is from the elements' crystals and molecules, with no correction. The electrons' responses are plain r²SCAN's. The spectrum is of independent electrons on a finer mesh, with the empty bands raised by HSE06's shift. Tauc's line is fitted where α is 30,000 to 200,000 per cm, and no gap is given where it ends well below the cells' lowest transitions. The index is at 633 nm, from ε∞ in a finite field, with that spectrum's dispersion.", "check_against_measurements": {"summary": "Against measurements on dense films and bulk glasses of oxides and oxynitrides, this method's mean error, and its root-mean-square error in a change, were: density 1% low and 5% (45 cases); Young's modulus 18% low and 21% (29 cases); index 1% high and 3% (34 cases); dielectric constant κ 3% low and 37% (76 cases); Tauc gap 13% low and 23% (31 cases, and 1 with no value). Over amorphous materials of all sorts, they were 1% high and 2% for 50 bond lengths, and 1% high and 13% for 53 coordination numbers. No formation energy or thermal conductivity was compared.", "properties": {"density": {"bar": "met", "least_change_taken_as_resolved": "12%"}, "Young's modulus": {"bar": "missed, with an error in a change of 21% (23% among films), against a bar of 11% and 64% for predicting no change", "least_change_taken_as_resolved": "26%"}, "refractive index": {"bar": "missed, with an error in a change of 4.1% among films, against a bar of 3.5% and 19% for predicting no change", "least_change_taken_as_resolved": "7%"}, "dielectric constant κ": {"bar": "missed, with an error in a change of 37% (45% among films), against a bar of 15% and 90% for predicting no change", "least_change_taken_as_resolved": "57%"}, "Tauc gap": {"bar": "missed, with an error in a change of 23%, against a bar of 9% and 39% for predicting no change", "least_change_taken_as_resolved": "26%"}, "mean bond length": {"bar": "missed, with an error in a change of 2.7% among films, against a bar of 2% and 22% for predicting no change", "least_change_taken_as_resolved": "4%"}, "mean coordination number": {"bar": "missed, with an error in a change of 13% (15% among films), against a bar of 10% and 69% for predicting no change", "least_change_taken_as_resolved": "17%"}}}, "atoms_in_the_cell": {"Hf": 31, "O": 66, "Zr": 2}, "density_g_per_cm3": 9.455, "youngs_modulus_gpa": 148.121, "mean_coordination": 6.667, "mean_bond_length_angstrom": 2.111, "formation_energy_ev_per_atom": -3.722, "bulk_modulus_gpa": 144.68, "shear_modulus_gpa": 55.711, "failures": [], "structure_from_the_learned_potential": {"cubic_cell_side_angstrom": 10.628, "positions_angstrom": {"Hf": [[5.911, 10.098, 3.397], [2.673, 6.741, 4.625], [10.61, 4.84, 8.412], [8.015, 6.798, 3.112], [8.963, 1.514, 8.688], [1.048, 3.058, 4.801], [1.668, 4.751, 1.946], [1.075, 1.915, 0.204], [6.29, 9.778, 7.464], [4.22, 1.346, 5.692], [9.388, 10.007, 1.407], [4.366, 4.176, 0.151], [8.536, 7.412, 7.196], [8.38, 1.226, 5.503], [1.311, 1.467, 7.538], [0.35, 9.062, 8.626], [7.762, 4.592, 0.5], [3.197, 4.569, 7.6], [9.415, 2.873, 2.615], [9.67, 6.929, 0.285], [5.468, 6.715, 6.07], [2.44, 9.516, 2.159], [2.679, 6.952, 10.242], [4.359, 1.405, 8.856], [3.088, 8.696, 6.934], [8.59, 4.527, 5.495], [4.824, 7.224, 2.22], [6.72, 1.11, 0.501], [6.065, 6.976, 9.397], [5.788, 4.227, 3.767], [6.384, 3.781, 7.987]], "O": [[6.432, 5.59, 2.198], [8.127, 3.247, 6.987], [0.518, 9.524, 2.935], [1.644, 5.217, 3.946], [4.97, 7.993, 7.816], [7.745, 2.794, 1.494], [8.773, 10.194, 4.54], [9.586, 5.617, 6.834], [2.521, 3.377, 0.555], [9.159, 8.024, 2.062], [2.079, 7.962, 8.552], [2.383, 0.791, 1.415], [8.479, 0.427, 10.357], [5.684, 1.985, 7.264], [1.636, 10.115, 7.329], [4.604, 5.914, 4.134], [10.139, 8.898, 10.537], [7.938, 0.355, 7.367], [1.783, 5.284, 8.987], [4.447, 3.47, 8.887], [2.413, 1.314, 9.367], [5.856, 0.081, 9.397], [1.562, 8.229, 5.421], [6.957, 5.939, 7.654], [7.465, 10.279, 1.903], [8.992, 5.378, 1.957], [2.09, 2.949, 3.114], [10.236, 1.212, 1.544], [1.248, 3.936, 6.735], [5.088, 4.644, 6.588], [0.155, 3.572, 1.307], [6.19, 0.286, 5.303], [0.077, 0.422, 9.148], [10.038, 1.552, 6.761], [9.894, 8.89, 6.898], [4.818, 2.027, 0.196], [10.044, 1.837, 4.223], [6.184, 4.867, 9.951], [6.956, 8.2, 6.134], [4.105, 5.851, 9.172], [4.271, 8.234, 5.281], [7.638, 6.776, 0.096], [4.807, 7.542, 0.229], [9.316, 4.93, 9.957], [3.842, 0.336, 3.88], [3.209, 2.385, 7.235], [0.954, 6.28, 0.744], [4.503, 2.86, 4.446], [9.215, 7.247, 4.75], [1.957, 1.432, 5.481], [2.857, 7.578, 2.846], [4.528, 9.272, 2.162], [6.448, 8.046, 3.219], [4.237, 10.43, 7.235], [7.569, 3.0, 4.33], [7.419, 8.424, 8.62], [3.227, 6.347, 6.565], [0.072, 2.847, 9.047], [7.084, 5.649, 4.812], [7.43, 2.677, 9.544], [5.745, 1.194, 2.385], [9.977, 4.255, 4.158], [2.247, 8.754, 0.415], [10.059, 7.082, 8.832], [3.427, 5.68, 1.233], [4.855, 3.683, 2.079]], "Zr": [[10.308, 8.915, 4.736], [3.81, 1.903, 2.428]]}}, "structure_relaxed_by_dft": {"cubic_cell_side_angstrom": 10.595, "positions_angstrom": {"Hf": [[5.88, 10.044, 3.397], [2.663, 6.727, 4.606], [10.587, 4.83, 8.391], [7.992, 6.772, 3.112], [8.934, 1.504, 8.674], [1.052, 3.057, 4.781], [1.663, 4.74, 1.939], [1.06, 1.914, 0.221], [6.272, 9.758, 7.433], [4.185, 1.331, 5.659], [9.35, 9.968, 1.419], [4.353, 4.164, 0.142], [8.522, 7.387, 7.176], [8.338, 1.231, 5.494], [1.3, 1.477, 7.521], [0.358, 9.037, 8.616], [7.729, 4.57, 0.501], [3.201, 4.562, 7.571], [9.372, 2.864, 2.607], [9.637, 6.905, 0.293], [5.465, 6.709, 6.031], [2.432, 9.489, 2.151], [2.676, 6.936, 10.21], [4.34, 1.391, 8.821], [3.076, 8.667, 6.917], [8.575, 4.508, 5.466], [4.811, 7.187, 2.209], [6.687, 1.09, 0.511], [6.048, 6.961, 9.359], [5.762, 4.213, 3.759], [6.368, 3.768, 7.959]], "O": [[6.414, 5.584, 2.193], [8.094, 3.213, 6.936], [0.511, 9.501, 2.918], [1.674, 5.166, 3.953], [4.956, 7.976, 7.783], [7.713, 2.767, 1.477], [8.725, 10.161, 4.515], [9.549, 5.585, 6.819], [2.521, 3.362, 0.576], [9.143, 7.992, 2.073], [2.062, 7.905, 8.51], [2.368, 0.781, 1.394], [8.451, 0.425, 10.34], [5.667, 1.969, 7.24], [1.644, 10.088, 7.332], [4.585, 5.909, 4.109], [10.087, 8.87, 10.506], [7.916, 0.351, 7.35], [1.798, 5.236, 8.99], [4.45, 3.455, 8.848], [2.398, 1.359, 9.335], [5.84, 0.073, 9.368], [1.558, 8.217, 5.407], [6.934, 5.921, 7.633], [7.423, 10.215, 1.899], [8.96, 5.335, 1.967], [2.075, 2.917, 3.093], [10.192, 1.21, 1.561], [1.238, 3.92, 6.727], [5.084, 4.628, 6.531], [0.154, 3.565, 1.3], [6.161, 0.298, 5.286], [0.085, 0.43, 9.139], [10.004, 1.53, 6.75], [9.868, 8.876, 6.886], [4.802, 2.024, 0.193], [9.994, 1.845, 4.237], [6.162, 4.861, 9.916], [6.943, 8.188, 6.108], [4.102, 5.835, 9.115], [4.255, 8.225, 5.245], [7.609, 6.757, 0.11], [4.772, 7.513, 0.216], [9.281, 4.921, 9.925], [3.804, 0.316, 3.849], [3.206, 2.387, 7.202], [0.952, 6.263, 0.738], [4.478, 2.843, 4.414], [9.185, 7.222, 4.758], [1.952, 1.421, 5.467], [2.829, 7.545, 2.819], [4.518, 9.225, 2.135], [6.427, 8.013, 3.231], [4.225, 10.4, 7.209], [7.547, 3.006, 4.287], [7.406, 8.399, 8.593], [3.23, 6.335, 6.536], [0.054, 2.844, 9.022], [7.067, 5.635, 4.799], [7.401, 2.675, 9.507], [5.725, 1.181, 2.388], [9.968, 4.26, 4.134], [2.226, 8.744, 0.387], [10.041, 7.054, 8.804], [3.422, 5.66, 1.231], [4.86, 3.678, 2.061]], "Zr": [[10.27, 8.899, 4.728], [3.797, 1.904, 2.399]]}}, "run_times": ["melt and quench on the learned potential PET-MAD-S 1.6, 6 runs (99 to 102 atoms): 4,427 to 6,131 s each on 4 vCPUs (AMD EPYC).", "r²SCAN+rVV10 relaxation in VASP, 6 runs (99 to 102 atoms): 251 to 1,139 s each on 16 vCPUs (AMD EPYC, Intel Xeon).", "r²SCAN response to a field in VASP, 4 runs (99 to 102 atoms): 1,539 to 1,996 s each on 16 vCPUs (AMD EPYC, Intel Xeon).", "r²SCAN+rVV10 force constants in VASP, 4 runs (99 to 102 atoms): 534 to 603 s each on 16 vCPUs (AMD EPYC, Intel Xeon).", "r²SCAN+rVV10 elastic constants in VASP, 6 runs (99 to 102 atoms): 820 to 1,295 s each on 16 vCPUs (AMD EPYC, Intel Xeon).", "HSE06 levels in VASP, 4 runs (99 to 102 atoms): 173 to 233 s each on 16 vCPUs (AMD EPYC, Intel Xeon).", "r²SCAN optical spectrum in VASP, 4 runs (99 to 102 atoms): 512 to 530 s each on 16 vCPUs (AMD EPYC, Intel Xeon)."]}